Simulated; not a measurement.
{"formula": "ScTiAg", "space_group": "P4/nmm", "property": "a calculation that gave no result", "of": {"calculation": "magnetocrystalline anisotropy", "settings": {"functional": "r2SCAN", "self-consistent": false}}, "method": {"name": "magnetocrystalline anisotropy, for the crystal as relaxed in r²SCAN", "program": "dft"}, "notes": ["The remaining notes are on the crystal's structure and ground state.", "r²SCAN can give a metal moments that are too large, or that the real one lacks, and can choose the wrong order."], "caution": "The crystal's structure or ground state is in some doubt; see the notes after the results.", "structure": {"origin_choice": 2, "cell": {"a": 3.508, "c": 9.432}, "sites": [["Sc", "2c", 0.25, 0.25, 0.2405], ["Ti", "2c", 0.25, 0.25, 0.5627], ["Ag", "2c", 0.25, 0.25, 0.918]], "relaxed_in": "r²SCAN", "starting_structure": "a calculated one from the Alexandria database"}, "ground_state": {"method": "r²SCAN", "program": "dft", "energy_above_hull_meV_per_atom": 60, "magnetic_order": "antiferromagnetic"}, "notes_on_the_results": {"notes": ["The anisotropy is not settled, since the spins' response to spin–orbit coupling could not be solved.", "The remaining notes are on the crystal's structure and ground state.", "In its magnetic order, a distortion strains the crystal by up to 0.3%, which is averaged out in the structure that is given."]}, "run_times": {"this_calculation": ["r²SCAN single point with force-theorem magnetic anisotropy, stopped by an error (12 atoms, 160 k-points, spin-polarised): 54 s on 16 vCPUs (AMD EPYC)."]}}